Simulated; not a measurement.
{"formula": "PbBr2", "space_group": "Pnma", "property": "relaxed structure and ground state", "method": {"name": "vdW-DF3-opt2", "program": "VASP 6.6.1", "in_general": "The crystal is relaxed with density functional theory in VASP, a plane-wave PAW code, using vdW-DF3-opt2, a nonlocal van der Waals functional, with spin. DFT starts from a learned potential's guess (PET-MAD or PET-OMat) where that lies near the starting structure, and from the starting structure too where the guess goes far. A few collinear magnetic orders are tried wherever a moment survives, and the relaxation keeps the starting symmetry unless such an order lowers it. All this is at 0 K, for perfectly ordered crystals, without zero-point energy, spin–orbit coupling or a Hubbard U. VASP gives the energies, forces and stresses, and our own optimiser moves the atoms and the cell, with the stress corrected for the finite cutoff.", "caveats": ["Spin–orbit coupling, which is left out, may narrow this gap. In our tests on 186 insulators with lead, pooled over methods from PBE and r²SCAN to hybrids and G₀W₀, it took 0.3 eV off the gap in the median, and up to 1.4."]}, "structure": {"cell": {"a": 7.985, "b": 4.729, "c": 9.605}, "sites": [["Pb", "4c", 0.2344, 0.25, 0.0914], ["Br", "4c", 0.0171, 0.25, 0.8372], ["Br", "4c", 0.1417, 0.25, 0.4195]], "relaxed_in": "vdW-DF3-opt2", "starting_structure": "a measured one from the Crystallography Open Database", "before_relaxation": {"space_group": "Pnma", "cell": {"a": 8.068, "b": 4.767, "c": 9.466}, "sites": [["Pb", "4c", 0.235, 0.25, 0.087], ["Br", "4c", 0.02, 0.25, 0.83], ["Br", "4c", 0.14, 0.25, 0.43]]}}, "values": {"volume_Å3_per_atom": 30.23, "density_g_per_cm3": 6.72, "formation_energy_eV_per_atom": -0.925, "band_gap_eV": 3.01, "least_direct_gap_eV": 3.1, "magnetic_order": "none"}, "measured": ["Measured at an unlisted temperature: a = 8.068 Å, b = 4.767 Å and c = 9.466 Å (Wyckoff, Crystal Structures, volume 1, 1963; COD 9009196). The relaxed volume is 0.4% smaller. In the measured cell, the relaxed fractional coordinates put every atom within 0.10 Å of its measured place."], "notes_on_the_results": {"notes": ["Relaxed PbBr₂: space group Pnma, 12 atoms in the primitive cell, 30.23 Å³ per atom, 6.72 g/cm³", "Neighbours: Pb has 7 Br at 3.00 to 3.25 Å [2 more Br at 3.89 Å]. Br1 has 3 Pb (1 at 3.00 and 2 at 3.18 Å). Br2 has 4 Pb (2 at 3.05, 1 at 3.24 and 1 at 3.25 Å).", "Formation energy: −0.925 eV per atom, from fcc Pb (space group Fm-3m) and solid Br₂ (space group Cmce).", "Magnetism: no moments survive from a start with parallel spins.", "Band gap (vdW-DF3-opt2): 3.01 eV, indirect, from a point near k = (0.37, 0.46, 0.03) to a point near k = (0.36, 0.27, 0.05). At their nearest, the two edges' k-points lie 0.25 Å⁻¹ apart. The least direct gap is 3.10 eV, at a point near k = (0.33, 0.31, 0). Spin–orbit coupling, which is left out, may narrow this gap. In our tests on 186 insulators with lead, pooled over methods from PBE and r²SCAN to hybrids and G₀W₀, it took 0.3 eV off the gap in the median, and up to 1.4. Here k is in the reciprocal axes of the conventional cell."]}, "run_times": {"this_calculation": ["VASP, vdW-DF3-opt2 single point (12 atoms, 16 k-points, spin-polarised, light settings): 60 s on 16 vCPUs (Intel Xeon).", "The learned potential PET-OMat, finite-difference Hessian to precondition DFT's relaxation, 2 runs (12 atoms): 9 to 10 s each on 4 vCPUs (AMD EPYC).", "VASP, vdW-DF3-opt2 relaxation, 2 runs (12 atoms): 3.0 min (16 k-points, 6 steps) and 3.2 min (60 k-points, 3 steps) on 16 vCPUs.", "VASP, vdW-DF3-opt2 single point with band energies (12 atoms, 45 k-points, bands at 220 k-points): 5.0 min on 16 vCPUs (AMD EPYC).", "Together these used 3.3 vCPU-hours."]}}